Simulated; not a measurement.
{"formula": "Ga8As7N", "space_group": "F-43m", "property": "Seebeck coefficient against doping and temperature", "of": {"carriers": "electrons"}, "method": {"name": "Boltzmann equation at a constant relaxation time, on HSE06's bands with spin–orbit coupling, as our own script fitted them to its levels and r²SCAN's", "program": "The DFT code and BoltzTraP2 26.3.1", "known_error": "In our tests on five undoped semimetals at 300 K, it had the wrong sign in two, and missed the measured coefficients by 8 to 79 μV/K, while it gave another, Fe₂VAl, a false gap of about 1 eV. In later tests with the DFT code on ScAs and WSi₂, whose bands overlap by over 1 eV, it had the right signs, and missed their small coefficients by up to 7 μV/K. Our only test on a doped crystal whose bands overlap by over 0.1 eV in r²SCAN was Cu₃SbSe₄, which is really a semiconductor, and there it missed measured coefficients by up to 370 μV/K."}, "notes": ["BoltzTraP2 interpolated the bands from 79 k-points that symmetry leaves distinct, and misses further points near the edges by about 3 meV.", "Each mass is that of one parabolic band with as many electrons and the same conductivity or Seebeck coefficient. Those are of the electrons alone, and count the undoped crystal's own among them.", "While one sign of carrier conducts, the coefficient depends on how the relaxation time changes with energy, and not on its length. The second set of values has scattering in proportion to the density of states, which in doped crystals missed measurements by more, nearly always falling short, and sometimes had the wrong sign. Among undoped semimetals it had the measured sign in CoSi, NbP, NbAs, TaAs and ScAs, but on r²SCAN's bands not in Fe₂VAl.", "Doping only moves the Fermi level in the static crystal's bands, which is crude at 10²¹ per cm³. Phonon drag and polarons are left out, and whether the crystal can be so doped or so heated isn't calculated."], "caution": "Some of these results are doubtful; see the notes after them.", "structure": {"cell": {"a": 11.057}, "sites": [["Ga", "16e", 0.1259, 0.1259, 0.1259], ["Ga", "16e", 0.6107, 0.6107, 0.6107], ["As", "4a", 0, 0, 0], ["As", "24g", 0.501, 0.25, 0.25], ["N", "4b", 0.5, 0.5, 0.5]], "relaxed_in": "r²SCAN", "starting_structure": "an ordered model of a disordered alloy, made by putting other elements into a structure from the Materials Project or the Crystallography Open Database and relaxing it with the learned potential PET-OMat"}, "values": {"net_doping_per_cm3": [1e+18, 1e+19, 1e+20, 1e+21], "seebeck_coefficient_microvolt_per_K": {"300 K": [-45, -64, -54, null], "600 K": [-11, -24, -74, null], "900 K": [2, -7, -65, null]}, "seebeck_coefficient_with_scattering_by_density_of_states_microvolt_per_K": {"300 K": [-112, -121, -54, null], "600 K": [-105, -107, -74, null], "900 K": [-95, -95, -77, null]}, "conductivity_over_relaxation_time_1e18_per_ohm_m_s": {"300 K": [2.6, 2.8, 9.0, null], "600 K": [5.8, 5.9, 9.9, null], "900 K": [9.2, 9.2, 12, null]}, "undoped_seebeck_coefficient_microvolt_per_K": {"300 K": -42, "600 K": -10, "900 K": 3}, "undoped_seebeck_coefficient_with_scattering_by_density_of_states_microvolt_per_K": {"300 K": -111, "600 K": -104, "900 K": -95}, "undoped_conductivity_over_relaxation_time_1e18_per_ohm_m_s": {"300 K": 2.6, "600 K": 5.7, "900 K": 9.1}, "undoped_carriers_of_each_sign_per_cm3": {"300 K": 2.1e+19, "600 K": 4.2e+19, "900 K": 6.6e+19}, "fermi_level_above_the_conduction_band_bottom_eV": {"300 K": [0.0, 0.01, 0.11, null], "600 K": [0.01, 0.02, 0.12, null], "900 K": [0.04, 0.04, 0.13, null]}, "conductivity_mass_in_electron_masses": {"300 K": [0.37, 0.36, 0.32, null], "600 K": [0.33, 0.33, 0.32, null], "900 K": [0.33, 0.32, 0.32, null]}, "seebeck_mass_in_electron_masses": {"300 K": [0.7, 0.68, 0.41, null], "600 K": [0.47, 0.46, 0.37, null], "900 K": [0.38, 0.38, 0.34, null]}, "highest_power_factor_over_relaxation_time_1e10_W_per_m_K2_s": {"300 K": 3.5, "600 K": 5.5, "900 K": 8.0}, "doping_at_that_power_factor_per_cm3": {"300 K": 6e+19, "600 K": 1e+20, "900 K": 2e+20}, "seebeck_coefficient_at_that_power_factor_microvolt_per_K": {"300 K": -80, "600 K": -71, "900 K": -64}, "overlap_of_these_bands_eV": 0.05}, "ground_state": {"method": "r²SCAN", "program": "dft", "energy_above_hull_meV_per_atom": 135, "magnetic_order": "none"}, "notes_on_the_results": {"notes": ["The bands are r²SCAN's, corrected by a fit to HSE06's own levels at 57 k-points. Near the edges the fit misses a point that is left out of it by about 18 meV, on average.", "The bands have an overlap of 0.05 eV, against an overlap of 0.13 eV in r²SCAN with spin–orbit coupling. A narrow gap or an overlap can change much with the method, and these results with it.", "Within 0.3 eV of their bottom, the conduction bands have minima at a point near k = (0.14, 0, 0) (one valley). Here k is in the reciprocal axes of the conventional cell. Near the valence band's top the fit misses one of HSE06's own levels by 41 meV. Valleys with a barrier of under 15 meV between them count as one.", "If the real crystal has a gap, even HSE06 may leave it too narrow or closed, since the structure was relaxed without one, which can move the bonds that set it.", "The undoped crystal's own electrons and holes change the coefficient by 10 μV/K or more up to 10¹⁹ per cm³ at 300 K, up to 10²⁰ at 600 K and up to 10²⁰ at 900 K, and the second set's often at heavier doping and lower temperature too. Those values, of which some even have their sign reversed, hang on the overlap, and on giving electrons and holes the same relaxation time.", "The undoped values hang on the overlap, and the coefficient above all on the assumption that electrons and holes have the same relaxation time. At 900 K the two sets disagree even in its sign, so the bands alone don't settle it.", "A null Seebeck coefficient at one doping is where the Fermi level would lie over 0.5 eV beyond the overlap, which wasn't calculated.", "The highest power factor is sought among the dopings of 10¹⁷ to 10²¹ per cm³ that give the coefficient the carriers' own sign, and leave the Fermi level within 0.5 eV of the overlap. At 300, 600 and 900 K its coefficient is under 100 μV/K in size, so the carriers' own conduction of heat would leave a poor thermoelectric.", "The remaining notes are on the crystal's structure and ground state.", "The ground state's bands, in r²SCAN, touch or overlap only slightly, and that functional can close a real gap."]}, "run_times": {"this_property": ["r²SCAN+SOC single point with band energies, 6 runs (16 atoms, 6×6×6 k-mesh): from 28 s (bands at 3 k-points) to 87 s (bands at 71 k-points) on 16 vCPUs (AMD EPYC), summing to 5.2 min.", "Gaussian-process model of a hybrid's correction to the bands, 5 runs: 1 to 2 s each on 4 vCPUs (AMD EPYC), summing to 9 s.", "HSE06+SOC single point with band energies, 9 runs (16 atoms, 16 k-points, bands at 6 k-points, light settings): 3.7 to 4.4 min each on 32 vCPUs (AMD EPYC), summing to 36 min.", "BoltzTraP2, band interpolation and Boltzmann transport (16 atoms, 12 bands, 79 irreducible k-points): 4 s on 4 vCPUs (AMD EPYC).", "BoltzTraP2, band interpolation and search for valleys (16 atoms, 12 bands, 79 irreducible k-points): 5 s on 4 vCPUs (AMD EPYC).", "Together these used 20 vCPU-hours."]}}